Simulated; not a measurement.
{"formula": "Cd2ZnS3", "space_group": "Imm2", "property": "point defect", "of": {"defect": "Al on Zn's site"}, "method": {"name": "HSE06 supercell at one k-point, with the atoms held where r²SCAN left them after a search in PBEsol, and corrected for its size", "program": "VASP 6.6.1, with our DFT code for the band gap and the permittivities, and pydefect 0.10.1 for the correction"}, "notes": ["Charges from +1 to −1 were calculated, in a supercell of 48 atoms whose images lie 9.9 Å apart. There, at one mean-value k-point, away from Γ, VASP relaxed eleven defect structures with PBEsol, and then, with r²SCAN, the best at each charge that the defect held. A relaxation stops, often at its first step in the second functional, once it is predicted to gain under 4 meV more in the first or 8 meV in the second, and that gain is counted. One that runs out of steps may have up to 50 meV left. The size correction (after Kumagai and Oba) uses a static permittivity of 8.9 to 9.2 by axis.", "Only the nearest neighbours are listed, so longer bonds may be left out.", "A shallow level's depth isn't the hybrid's own, since the model takes its mass and permittivity from the study in r²SCAN.", "The remaining notes are on the crystal's structure and ground state.", "The gap in r²SCAN is typically 20 to 30% too narrow, by our tests."], "caution": "Some of these results are doubtful; see the notes after them.", "values": {"host_band_gap_eV": 2.37, "stable_charges": [1, 0], "transition_levels": [{"charges": "+1/0", "above_valence_band_eV": 2.34, "below_conduction_band_eV": 0.03, "kind": "shallow donor"}]}, "structure": {"cell": {"a": 4.013, "b": 12.119, "c": 5.743}, "sites": [["Cd", "4d", 0, 0.3368, 0], ["Zn", "2a", 0, 0, 0.0013], ["S", "2b", 0, 0.5, 0.7219], ["S", "4d", 0, 0.1578, 0.7689]], "relaxed_in": "r²SCAN", "starting_structure": "a calculated one from the Alexandria database"}, "ground_state": {"method": "r²SCAN", "program": "our DFT code", "energy_above_hull_meV_per_atom": 12, "magnetic_order": "none"}, "notes_on_the_results": {"notes": ["VASP then ran HSE06 on two of the defect's structures and on the perfect cell, with the atoms held. Those are the states that were stable in r²SCAN or might become so, and the hybrid hasn't tested any other charge. The valence-band top is the perfect cell's highest level, moved by r²SCAN's step from its k-point to the true top, and the gap of 2.4 eV is HSE06's by our DFT code.", "As the Fermi level rises through the gap, the defect's charge goes from +1 to 0. (+1/0) is shallow: no deeper state of its electron was found, and a hydrogen-like model with a calculated band mass of 0.18 free-electron masses binds it by roughly 0.029 eV. No negative state was found to be stable in the gap.", "Counting from the valence-band top, the study from r²SCAN's energies, in the same gap, has (+1/0) shallow, about 0.029 eV from the conduction-band bottom by a hydrogen-like model.", "At a charge of +1, it has 4 S at 2.26 to 2.30 Å, where Zn had 4 S at 2.33 to 2.37 Å.", "In HSE06 some of the charge is in a band at a charge of 0, so that state is left out.", "These further numbers aren't settled. A state at a charge of 0 isn't counted, since some of the charge is in a band. If it is counted, then by HSE06's own states, at +1 and 0, (+1/0) lies 0.90 eV inside the conduction band. The energy of so spread an electron depends on the cell. At its one k-point, the perfect crystal's lowest empty level lies 1.27 eV above the conduction-band bottom, and the electron gains up to 0.12 eV by exchange with itself."], "on_the_method": {"known_error": "Twenty donors' levels were 0.13 eV from measured ones on average, but the eight deeper than 0.1 eV were 0.3 off and the worst 1.2."}}, "run_times": {"this_property": ["Our DFT code, r²SCAN single point (6 atoms, 64 k-points): 4 s on 4 vCPUs (Intel Xeon 6975P-C).", "Our DFT code, HSE06 single point (6 atoms, 72 k-points): 13 s on 16 vCPUs (AMD EPYC).", "Our DFT code, r²SCAN single point with band energies (6 atoms, 135 k-points, bands at 4 k-points): 7 s on 4 vCPUs (Intel Xeon 6975P-C).", "Our DFT code, r²SCAN DFPT Γ-point phonons, permittivity and Born charges with their ground state (6 atoms, 120 k-points, 540-point k-mesh for the density and further k-points of its own for the field's response): 2.2 min on 4 vCPUs (Intel Xeon 6975P-C).", "pydefect, finite-size charge corrections, 11 runs: 1 to 3 s each on 4 vCPUs (AMD EPYC), summing to 21 s.", "Its runs, timed or not, include those on the perfect crystal, and the semilocal search for the defect's structures."]}}